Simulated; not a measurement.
{"formula": "CdFeNpO6", "space_group": "P4_2nm", "property": "effective masses", "method": {"name": "r²SCAN+U without spin–orbit coupling or phonons, as the bare bands' conductivity masses, averaged over each edge's carriers at 300 K", "program": "The DFT code and BoltzTraP2 26.3.1"}, "notes": ["A carrier's mass is the harmonic mean over directions.", "The distance to the next band is the least at one k-point, among the states within 0.1 eV of the edge.", "The moments are held in their order, which a real crystal may have lost at 300 K. Another order, even of nearly the same energy, can halve or double a heavy mass.", "Values are capped at 50 mₑ. A heavier mass is only rough, and the interpolation's noise can make it far too light.", "These masses can depend strongly on the U, and with the same U two codes differed by a quarter in one of our tests. Real carriers in such a crystal may hop as small polarons, which are left out.", "In reality an actinide's 5f bands are much changed by spin–orbit coupling and by correlation, which are left out, so the figures for any edge that is made of them are only a rough guide.", "The remaining notes are on the crystal's structure and ground state.", "In our tests on oxides, the gap in r²SCAN with a U missed measured ones by 0.5 eV on average, and was about as often too wide as too narrow.", "With spin–orbit coupling a gap in r²SCAN+U is usually too narrow, so it needn't be nearer the real one than the gap without.", "r²SCAN+U can choose the wrong magnetic order, or give one to a crystal that really has none."], "caution": "Some of these results are doubtful; see the notes after them.", "values": {"electron_mass_mₑ": "over 50", "electron_masses_by_direction_mₑ": {"in the ab plane": "over 50", "along c": "over 50"}, "electron_density_of_states_mass_mₑ": "over 50", "distance_to_the_next_conduction_band_of_its_spin_eV": 0.0, "hole_mass_mₑ": 5.9, "hole_masses_by_direction_mₑ": {"in the ab plane": 7.9, "along c": 3.9}, "hole_density_of_states_mass_mₑ": 7.9, "effective_density_of_valence_states_at_300_K_per_cm3": 5.6e+20, "distance_to_the_next_valence_band_of_its_spin_eV": 0.02}, "structure": {"cell": {"a": 4.876, "c": 9.646}, "sites": [["Cd", "2a", 0, 0, 0], ["Fe", "2a", 0, 0, 0.3321], ["Np", "2a", 0, 0, 0.6668], ["O", "4c", 0.1789, 0.1789, 0.4996], ["O", "4c", 0.2087, 0.2087, 0.8143], ["O", "4c", 0.2087, 0.2087, 0.182]], "relaxed_in": "r²SCAN+U (U = 2.5 eV on Fe)", "starting_structure": "a calculated one from the Alexandria database"}, "ground_state": {"method": "r²SCAN+U", "program": "dft", "energy_above_hull_meV_per_atom": 91, "magnetic_order": "antiferromagnetic"}, "notes_on_the_results": {"notes": ["Electrons: 130 mₑ in the ab plane and 4800 along c, with a harmonic mean of 190. Their density-of-states mass, with all bands and valleys, is 51 mₑ. Two bands of one spin meet at the edge, to within 5 meV.", "The gap of these bands, 0.89 eV, is well under HSE06's, 2.41, but HSE06 can overstate the gaps of such compounds, so either may be the nearer.", "The magnetic cell is twice as large as the crystal's primitive cell. That folds the bands, so the next band can be the same one, brought from another wavevector.", "A check of the slopes at some points suggests that the interpolation makes the electrons about 9% too heavy.", "The remaining notes are on the crystal's structure and ground state.", "The ground state's band edges weren't searched for again with spin–orbit coupling, so its gap with that may be too wide."], "on_the_method": {"known_error": "We have no test on magnets or on bands as narrow as its electrons' and holes', whose masses depend strongly on the functional and the U, and whose real carriers often hop as small polarons."}}, "run_times": {"this_property": ["r²SCAN+U single point with band energies, 8 runs (36 atoms, 100 k-points, spin-polarised): from 34 s (bands at 2 k-points) to 17 min (bands at 160 k-points) on 16 vCPUs, summing to 50 min.", "BoltzTraP2, band interpolation and Boltzmann transport (36 atoms, 24 bands, 174 irreducible k-points): 7 s on 4 vCPUs (Intel Xeon).", "Together these used 13 vCPU-hours."]}}